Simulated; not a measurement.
{"formula": "Nb2CSb2", "space_group": "R-3m", "property": "electric field gradients and quadrupole couplings", "method": {"name": "r²SCAN+rVV10", "program": "dft", "known_error": "In our tests on 74 crystals, 83 quadrupole couplings of various elements lay typically 10% from the measured ones, and within 25% four times in five, though small ones can be far off."}, "notes": ["The gradients are for atoms at rest. Vzz is the tensor's principal value of largest size. A coupling is the size of eQVzz/h, for the isotope's tabulated quadrupole moment Q (Stone, IAEA, INDC(NDS)-0833, 2021).", "Spin–orbit coupling is left out, which can move the gradients at and beside Sb. In our tests it moved some heavy elements' by next to nothing, and Bi's in Bi₂Se₃ by over half."], "caution": "Some of these results are doubtful; see the notes after them.", "values": {"sites": {"Nb": {"Vzz_1e21_V_per_m2": -0.3, "asymmetry": 0.0, "isotope": "93Nb", "quadrupole_coupling_size_MHz": 2.36, "highest_NQR_line_MHz": 0.393}, "C": {"Vzz_1e21_V_per_m2": 0.0}, "Sb": {"Vzz_1e21_V_per_m2": -37.0, "asymmetry": 0.0, "Vzz_axis": "along c", "isotope": "121Sb", "quadrupole_coupling_size_MHz": 485, "highest_NQR_line_MHz": 146}}}, "structure": {"cell": {"a": 3.248, "c": 32.542}, "sites": [["Nb", "6c", 0, 0, 0.3687], ["C", "3a", 0, 0, 0], ["Sb", "6c", 0, 0, 0.2265]], "relaxed_in": "r²SCAN+rVV10", "starting_structure": "a calculated one, made by putting other elements into a structure from the Materials Project or the Crystallography Open Database and relaxing it with the learned potential PET-OMat"}, "ground_state": {"method": "r²SCAN+rVV10", "program": "dft", "energy_above_hull_meV_per_atom": 85, "magnetic_order": "none"}, "notes_on_the_results": {"notes": ["By Löwdin's projections, Sb's p orbital along the axis of Vzz holds 1.34 electrons, and the two across it 0.94 each on average. These counts move charge from anions to cations, so they compare only between sites with like neighbours, and to about 0.03 electron. In our tests such counts followed large changes of a gradient, but not always those of about 10%.", "At C, Vzz is under 0.005 in size, and is counted as zero.", "At Nb, a coarser mesh of k-points may change the gradient by up to a quarter, or by 0.04 × 10²¹ V/m² where it is small."]}, "run_times": {"this_property": ["r²SCAN+rVV10 single point with electric field gradients (5 atoms, 4,563 k-points): 14 s on 16 vCPUs (AMD EPYC).", "r²SCAN+rVV10 single point with electric field gradients (5 atoms, 2,000 k-points): 15 s on 4 vCPUs (AMD EPYC).", "r²SCAN+rVV10 single point (5 atoms, 1,024 k-points): 15 s on 4 vCPUs (AMD EPYC).", "Together these used 5.7 vCPU-minutes."]}}